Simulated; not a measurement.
{"formula": "NaZnP", "space_group": "P4/nmm", "property": "point defect", "of": {"defect": "Zn on Na's site"}, "method": {"name": "HSE06 supercell at one k-point, with the atoms held where r²SCAN left them after a search in PBEsol, and corrected for its size", "program": "VASP 6.6.1, with our DFT code for the band gap and the permittivities, and pydefect 0.10.1 for the correction"}, "notes": ["Charges from +1 to −1 were calculated, in a supercell of 48 atoms whose images lie 10.6 Å apart. There, at one mean-value k-point, away from Γ, VASP relaxed 13 defect structures with PBEsol, and then, with r²SCAN, the best at each charge that the defect held. A relaxation stops, often at its first step in the second functional, once it is predicted to gain under 4 meV more in the first or 8 meV in the second, and that gain is counted. One that runs out of steps may have up to 50 meV left. The size correction (after Kumagai and Oba) uses a static permittivity of 10.8 to 18.2 by axis.", "Only the nearest neighbours are listed, so longer bonds may be left out.", "The remaining notes are on the crystal's structure and ground state.", "A real form can lie above another if it is made at high pressure or temperature. DFT can also misrank two forms, as r²SCAN puts rutile above anatase, and hcp Co above bcc.", "The gap in r²SCAN is typically 20 to 30% too narrow, by our tests."], "caution": "Some of these results are doubtful; see the notes after them.", "structure": {"origin_choice": 2, "cell": {"a": 4.03, "c": 6.864}, "sites": [["Na", "2c", 0.25, 0.25, 0.3552], ["Zn", "2a", 0.75, 0.25, 0], ["P", "2c", 0.25, 0.25, 0.7886]], "relaxed_in": "r²SCAN", "starting_structure": "a calculated one from the Materials Project"}, "values": {"host_band_gap_eV": 1.77, "stable_charges": [1, 0, -1], "transition_levels": [{"charges": "+1/0", "above_valence_band_eV": 0.98, "below_conduction_band_eV": 0.79}, {"charges": "0/-1", "above_valence_band_eV": 1.02, "below_conduction_band_eV": 0.75}]}, "ground_state": {"method": "r²SCAN", "program": "our DFT code", "energy_above_hull_meV_per_atom": 21, "magnetic_order": "none"}, "notes_on_the_results": {"notes": ["VASP then ran HSE06 on three of the defect's structures and on the perfect cell, with the atoms held. Those are the states that were stable in r²SCAN or might become so, and the hybrid hasn't tested any other charge. The valence-band top is the perfect cell's highest level, moved by r²SCAN's step from its k-point to the true top, and the gap of 1.8 eV is HSE06's by our DFT code.", "As the Fermi level rises through the gap, the defect's charge goes from +1 to 0, then −1. (+1/0) lies 0.98 eV above the valence-band top and 0.79 eV below the conduction-band bottom. (0/−1) lies 1.02 eV above the valence-band top and 0.75 eV below the conduction-band bottom.", "Counting from the valence-band top, the study from r²SCAN's energies, in the same gap, has (+1/−1) at 0.99 eV.", "At a charge of +1, it has 3 P at 2.50 to 2.56 Å, 2 Na at 3.01 Å and 1 Zn at 3.04 Å, where Na had 5 P at 2.97 to 3.02 Å, 4 Zn at 3.16 Å and 4 Na at 3.47 Å (of which 2 Na are now 3.81 Å away, 3 Zn are now 3.46 to 3.90 Å away and 2 P are now 3.76 Å away), and lies 0.9 Å off the site. At a charge of 0, with one unpaired electron and 45% of the atoms' spin on one Zn, it has 5 P at 2.86 to 3.06 Å, 4 Zn at 3.18 to 3.24 Å and 4 Na at 3.35 to 3.41 Å, where Na had 5 P at 2.97 to 3.02 Å, 4 Zn at 3.16 Å and 4 Na at 3.47 Å. At a charge of −1, it has 5 P at 3.07 to 3.12 Å, 4 Zn at 3.19 Å and 4 Na at 3.25 to 3.28 Å, where Na had 5 P at 2.97 to 3.02 Å, 4 Zn at 3.16 Å and 4 Na at 3.47 Å.", "The charge 0 is stable by only 0.02 eV, which is within this method's error, so it may not be stable at all.", "The remaining notes are on the crystal's structure and ground state.", "The crystal lies 21 meV per atom above another structure of this formula, one built by analogy with a form of KZnP, in space group P6_3/mmc."], "on_the_method": {"known_error": "This sort of defect wasn't checked systematically, but donors' levels deeper than 0.1 eV were 0.3 eV from measured ones on average, and anion vacancies' 0.5 eV."}}, "run_times": {"this_property": ["Our DFT code, r²SCAN single point (6 atoms, 96 k-points): 4 s on 4 vCPUs (AMD EPYC).", "Our DFT code, HSE06 single point with band energies (6 atoms, 128 k-points, bands at 3 k-points): 28 s on 16 vCPUs (AMD EPYC).", "Our DFT code, r²SCAN single point with band energies (6 atoms, 245 k-points, bands at 4 k-points): 4 s on 4 vCPUs (AMD EPYC).", "Our DFT code, r²SCAN DFPT Γ-point phonons, permittivity and Born charges with their ground state (6 atoms, 192 k-points, 1,352-point k-mesh for the density and further k-points of its own for the field's response): 36 s on 16 vCPUs (Intel Xeon).", "pydefect, finite-size charge corrections, 13 runs: 2 to 3 s each on 4 vCPUs, summing to 30 s.", "Its runs, timed or not, include those on the perfect crystal, and the semilocal search for the defect's structures."]}}